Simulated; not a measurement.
{"formula": "SrCuO2", "space_group": "P4/mmm", "property": "barrier to an atom's migration", "of": {"atom": "O", "mechanism": "vacancy", "path": "the easiest that leads in all three directions"}, "method": {"name": "r²SCAN in a supercell, on paths from nudged elastic bands in the learned potential PET-OMat", "program": "The DFT code, with UPET 0.3.1 and ASE 3.30 for the paths", "known_error": ""}, "notes": ["The barrier is the least energy, above the lowest form of one isolated vacancy, at which the hops that were found join into one network in three directions. The energy to make the vacancy, its binding to other defects, and zero-point motion are left out.", "The supercell has 128 atoms and repeats every 11.1 Å, with the crystal's lattice held. The vacancy is neutral, since the crystal comes out as a metal. If the real one has a gap, its vacancy may be charged, and have another barrier.", "The potential's own figures and the size corrections come from structures that the learned potential PET-OMat relaxed and DFT didn't. The potential was trained on PBE.", "Each energy has its own size correction, for the strain between the defect and its periodic copies, which the potential finds in a cell of 256 atoms.", "The search follows a limited number of forms and hops, and can miss a lower path.", "Fixed settings of the search for hops, unless a run says otherwise: BFGS relaxes the defect's forms to 0.015 eV/Å or for 150 steps, whichever comes first. Each hop is first relaxed halfway along, in up to 5 of the roomiest ways past the atoms in between. Only hops that may bear on a barrier, and a few more, get a band, by one of those ways. Another way gets one only if its middle lies below that band's top, so a lower way can be missed. A band starts with 5 to 9 images between its ends, and has springs of 1 eV/Å² and the improved tangent. FIRE moves it to 0.3 eV/Å or for 25 steps, and then, with its top image climbing and looser limits for the others, to 0.04 eV/Å or for 80 steps. A band that passes a resting place is split there. A top image that hasn't settled is then moved on its own, by BFGS. A hop is given up if its ends relax to other places, if over 0.12 eV/Å is left on its top image, or if an atom jumps over 2.2 Å between images. In a larger cell BFGS relaxes each form and saddle to 0.01 eV/Å or for 110 steps, with a saddle kept from moving along its unstable mode, or along its band if none is found. It counts as lost there if its fastest atom's distance to one of its 4 nearest neighbours changes by over 0.3 Å. Any band still running 120 minutes into the search is stopped, and so is any relaxation at 180 minutes.", "Fixed settings of the denser bands in PET-OMat: up to 12 hops that still have no saddle, and may decide the easiest path or the barrier that was asked for, get such bands from two starts, and keep the lower. Those have 7 to 35 images between their ends, whatever number the run has set, and springs of 5 eV/Å². FIRE moves them whole for up to 250 steps, and only then do their top images climb, by BFGS. They are given up 220 minutes into the search, and in this potential the search's other two limits on time are 180 minutes longer than usual.", "Fixed settings of DFT's correction of a hop: it takes up to 10 quasi-Newton steps, which start from the potential's force constants and move no atom over 0.2 Å. They end once the next is predicted to change the energy by under 0.02 eV, or 0.06 after the last that is allowed, and that change is added. A saddle whose first forces reach 0.15 eV/Å (rms) is also tested by a step off it, if any step is left.", "The remaining notes are on the crystal's structure and ground state.", "Without a U, r²SCAN can turn an insulating oxide or halide with moments into a metal.", "r²SCAN can give a metal moments that are too large, or that the real one lacks, and can choose the wrong order."], "caution": "Some of these results are doubtful; see the notes after them.", "values": {"barrier_in_all_three_directions_eV": 1.19, "hops_calculated_in_DFT": [{"between": "two O sites", "length_Å": 2.76, "direction": "along ⟨110⟩", "saddle_above_the_lowest_form_eV": 0.97}, {"between": "two O sites", "length_Å": 3.45, "direction": "along c", "saddle_above_the_lowest_form_eV": 1.19}], "neighbours_of_the_moving_atom": {"at_the_limiting_saddle": "1 Cu at 1.85 Å and 2 Sr at 2.29 Å", "nearest_other_atom_there": "Cu at 2.42 Å", "nearest_Cu_there_had_they_not_moved": "1.91 Å", "nearest_Cu_when_it_is_on_its_lattice_site": "2 at 1.95 Å"}, "size_correction_in_the_barrier_eV": -0.01, "by_the_learned_potential_alone": {"barrier_in_all_three_directions_eV": 1.11, "energies_along_the_limiting_hop_without_size_correction_eV": [0.0, 0.14, 0.7, 1.11, 0.94, 1.11, 0.72, 0.15, 0.0], "limiting_hop_bows_by_Å": 0.8}}, "structure": {"cell": {"a": 3.909, "c": 3.445}, "sites": [["Sr", "1a", 0, 0, 0], ["Cu", "1d", 0.5, 0.5, 0.5], ["O", "2e", 0, 0.5, 0.5]], "relaxed_in": "r²SCAN", "starting_structure": "a calculated one from the Open Quantum Materials Database"}, "ground_state": {"method": "r²SCAN", "program": "dft", "energy_above_hull_meV_per_atom": 9, "magnetic_order": "antiferromagnetic"}, "notes_on_the_results": {"notes": ["For the vacancy, DFT's energy is that of a structure which the potential relaxed and DFT didn't, since DFT's forces on it were already small.", "In the potential, and before any correction for the cell's size, the limiting hop has a resting place on the way, 0.18 eV below the saddle.", "The supercell's net moment is 0.0 μB with the vacancy at rest, and 0.5 at the saddle. Each was started from one pattern of spins, and other states of the spins or orbitals, which weren't searched, could shift the barrier.", "On the potential's vacancy and saddle, r²SCAN found forces of 0.06 eV/Å (rms). Relaxing the saddle in r²SCAN moved atoms by up to 0.05 Å. That took 1 step for the saddle.", "Of 5 candidate hops, the potential has a finished band for 4. With no correction for the cell's size, it has the limiting hop's top at 1.11 eV. The lowest hops that this calculation left to the potential are one of 4.42 Å along ⟨112⟩, with its top at 1.73 eV; one of 3.91 Å along a, at 2.06 eV. Those with no finished band include one of 3.91 Å along a, whose roughly relaxed middle lies at 4.90 eV.", "The easiest path, which crosses the crystal in the ab plane, takes 0.97 eV, by a calculation that rests partly on structures which only the potential relaxed.", "To the potential this lattice is squeezed, with a mean pressure of 3.6 GPa, which can shift its own values. PET-OMat takes no spins as input, and learned mostly from parallel ones.", "In the supercell the potential has 0.99 eV for the saddle that limits its own easiest path, and on the same structures, with no atom moved, a second potential, MACE-MPA-0, has 1.03 eV.", "The remaining notes are on the crystal's structure and ground state.", "The crystal lies 9 meV per atom above another structure of this formula, one from the Materials Project in space group Cmcm."]}, "run_times": {"this_property": ["The learned potential PET-OMat, relaxations and nudged elastic bands for a vacancy's hops, then single points of the smaller cell in MACE-MPA-0 (127 atoms, at least 4 paths, minima and saddles relaxed again with 255 atoms): 16 min on 16 vCPUs (AMD EPYC).", "The learned potential PET-OMat, finite-difference Hessian to precondition DFT's steps, 3 runs (127 atoms): 2.5 to 2.7 min each on 4 vCPUs (AMD EPYC), summing to 7.8 min.", "r²SCAN single point, 5 runs (127 atoms, 36 k-points, spin-polarised): 6.3 to 7.8 min each on 16 vCPUs (AMD EPYC), summing to 35 min.", "Together these used 14 vCPU-hours."]}}